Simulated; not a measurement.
{"formula": "SrPuN2", "space_group": "R-3m", "property": "magnetic ordering temperature, exchange couplings and magnons", "method": {"name": "r²SCAN fit to collinear orders' energies, with a classical Monte Carlo", "program": "The DFT code and UppASD 6.0.2", "known_error": "Our tests had too few crystals with such spins to give its error."}, "notes": ["The couplings are from the energies of collinear orders, with the relaxed crystal held. 16 runs were made, in cells of up to 16 atoms. The k-meshes have 64 to 128 points.", "The Curie–Weiss temperature is much rougher than an ordering temperature, and can have the wrong sign where couplings compete.", "With the same couplings, quantum spins S would have mean-field and Curie–Weiss temperatures (S + 1)/S times as large as these classical ones.", "The remaining notes are on the crystal's structure and ground state.", "A partly filled 5f shell has several states in r²SCAN, and a calculation can end in one that is up to 0.1 eV per atom above the lowest, with another gap and another ranking of the magnetic orders.", "r²SCAN puts the filled 5f levels of plutonium too high and the empty ones too low, so the real gap may be much wider than r²SCAN's.", "With spin–orbit coupling a gap in r²SCAN is usually too narrow, so it needn't be nearer the real one than the gap without.", "r²SCAN can choose the wrong magnetic order, or give one to a crystal that really has none."], "caution": "Some of these results are doubtful; see the notes after them.", "values": {"curie_temperature_K": null}, "structure": {"cell": {"a": 3.592, "c": 17.732}, "sites": [["Sr", "3a", 0, 0, 0], ["Pu", "3b", 0, 0, 0.5], ["N", "6c", 0, 0, 0.2336]], "relaxed_in": "r²SCAN", "starting_structure": "a calculated one from the Alexandria database"}, "ground_state": {"method": "r²SCAN", "program": "dft", "energy_above_hull_meV_per_atom": 0, "magnetic_order": "ferromagnetic"}, "notes_on_the_results": {"notes": ["Because of the f moments of Pu, none of the figures below is given as a value.", "They are fitted to E = −Σ J e·e over pairs of unit vectors, so a positive J favours parallel spins. There are 5 couplings, out to 7.2 Å, which take in those of longer bonds. Of the couplings, 4 are too small to tell from none, and taken as none. The fit misses the energies by 3.6 meV per spin, where those energies span 140 meV per spin. So large a misfit could hide weak couplings that matter, so the results are rough. The spins are Pu 4.0 μB, by the orders' net moments. Spin–orbit coupling is left out, and the functional describes the f moments of Pu badly, so what follows may be far from the truth.", "The chief couplings in meV, each with the first atom's number of such neighbours: Pu–Pu +32.4 (6 at 3.59 Å).", "All of one atom's couplings add up to: Pu +195 meV.", "In the model this order is stable against every small turn, so no spiral, canting or other order lies lower.", "In a classical Monte Carlo (UppASD) it orders at 362 K, against 753 K in mean field. In one direction its order has next to no stiffness, since its layers or chains are hardly coupled or since couplings cancel, and a lone layer or chain of such spins never quite orders. So the Monte Carlo's figure is only an estimate: the temperature at which the order spreads across the finite sample that was simulated, or across one of its layers. Whether and where the real crystal orders would depend on its anisotropy and on quantum fluctuations, which are left out. The Curie–Weiss temperature is +753 K for these classical spins.", "Magnons, by UppASD's linear spin-wave theory without anisotropy: their band is 146 meV wide, and some spins twist almost freely, at least in one direction, so no stiffness is given for the long waves.", "The remaining notes are on the crystal's structure and ground state.", "The ground state's moments on plutonium are the spins alone, without the orbital moments that spin–orbit coupling brings. The real moments on plutonium, and their order, may be quite different, or they may vanish.", "The gap depends on the magnetic order: on the k-points of the final runs in r²SCAN, an order with opposed spins at +5.5 meV per Pu has a gap about 0.4 eV wider than the given order's."]}, "run_times": {"this_property": ["r²SCAN single point, 8 runs (spin-polarised): from 34 s (8 atoms, 128 k-points) to 4.7 min (16 atoms, 64 k-points) on 4 vCPUs (Intel Xeon), summing to 15 min.", "r²SCAN single point, 8 runs (16 atoms, spin-polarised): from 35 s (80 k-points) to 2.0 min (81 k-points) on 16 vCPUs, summing to 7.5 min.", "UppASD, classical Heisenberg Monte Carlo temperature scan with the model's ground state and spin waves (1 spin and 3 couplings per cell, supercells of some thousands of spins): 37 s on 16 vCPUs (AMD EPYC).", "Together these used 3.2 vCPU-hours."]}}